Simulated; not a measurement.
{"formula": "Y2Cu5Ga3", "space_group": "Ibam", "property": "electric field gradients and quadrupole couplings", "method": {"name": "r²SCAN", "program": "dft", "known_error": "In our tests on 74 crystals, 83 quadrupole couplings of various elements lay typically 10% from the measured ones, and within 25% four times in five, though small ones can be far off."}, "caution": "Some of these results are doubtful; see the notes after them.", "structure": {"cell": {"a": 10.027, "b": 11.451, "c": 5.767}, "sites": [["Y", "8j", 0.2409, 0.1251, 0], ["Cu", "4a", 0, 0, 0.25], ["Cu", "8g", 0, 0.2625, 0.25], ["Cu", "8j", 0.1412, 0.3798, 0], ["Ga", "4b", 0.5, 0, 0.25], ["Ga", "8j", 0.1229, 0.8684, 0]], "relaxed_in": "r²SCAN", "starting_structure": "a calculated one from the Alexandria database"}, "values": {"sites": null}, "ground_state": {"method": "r²SCAN", "program": "dft", "energy_above_hull_meV_per_atom": 46, "magnetic_order": "none"}, "notes_on_the_results": {"notes": ["The gradients are for atoms at rest. Vzz is the tensor's principal value of largest size, in 10²¹ V/m², and η its asymmetry. C_Q is the size of eQVzz/h, for ⁶³Cu, which has spin 3/2 and Q = −220 mb (Stone, IAEA, INDC(NDS)-0833, 2021). A site's number counts its element's sites in the structure's order. None is given as a value, since a gradient at Cu didn't settle.", "At Cu1, Vzz = +0.55 along b and η = 0.35, so ⁶³Cu has C_Q = 2.94 MHz and its NQR line at 1.50 MHz. A coarser mesh of k-points changes it by 5%.", "The gradient at Cu2 didn't settle, since its Vzz of about +0.26 changes by 0.07 on a coarser mesh of k-points.", "At Cu3, Vzz = +0.74 along b and η = 0.24, so ⁶³Cu has C_Q = 3.96 MHz and its NQR line at 2.00 MHz.", "By Löwdin's projections, Cu1's d orbitals hold 9.69 electrons, and dxy + dx²−y² − (dxz + dyz)/2 − dz² is 0.00, with z along the axis of Vzz; Cu3's d orbitals hold 9.71 electrons, and dxy + dx²−y² − (dxz + dyz)/2 − dz² is −0.01, with z along the axis of Vzz. These counts move charge from anions to cations, so they compare only between sites with like neighbours, and to about 0.03 electron. A positive imbalance makes Vzz more positive, but uneven p orbitals, which aren't counted, often outweigh it.", "Vzz at other sites: Y +3.09, Ga1 −4.07 (with η = 0.92, so of unsure sign), Ga2 +1.18 (with η = 0.99, so of unsure sign).", "At another element's site that isn't called unsure, a coarser mesh of k-points may change the gradient by up to a quarter, or by 0.04 × 10²¹ V/m² where it is small."]}, "run_times": {"this_property": ["r²SCAN single point with electric field gradients, 2 runs (20 atoms): 37 s (576 k-points) and 41 s (288 k-points) on 16 vCPUs (Intel Xeon).", "r²SCAN single point (20 atoms, 288 k-points): 52 s on 16 vCPUs (Intel Xeon).", "Together these used 35 vCPU-minutes."]}}